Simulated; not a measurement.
{"property": "XPS core-level shifts at a defect", "host": "monoclinic ZrO₂", "formula": "ZrO2", "space_group": "P2_1/c", "defect": "Si on a site of Zr next to an interstitial O", "symbol": "Si_Zr–O_i(-2)", "charge": -2, "series": ["Core-level shifts of Si in monoclinic ZrO₂", "Core-level shifts of the host's atoms around a guest on a site of Zr next to an interstitial O in monoclinic ZrO₂"], "method": "Every value is calculated by DFT, and not measured, in the plane-wave PAW program VASP 6.6.1. The cell has 144 sites, on a lattice from r²SCAN in our DFT code, with one mean-value k-point, a cutoff of 410 eV and the PAW files O, Si_GW and Zr_sv. The start is the lowest state of this charge in an earlier search of many sites, shapes and spins, in r²SCAN and HSE06. Its relaxation is in the meta-GGA r²SCAN, as a closed shell. That state's bonds, charges and core levels are used to choose at most three atoms, within 5.5 Å of the defect. On that structure, r²SCAN, the screened hybrid HSE06 and the GGA PBEsol give each one's binding energy as the difference of two total energies (ΔSCF), without and with a whole core hole. Its electron leaves the cell, the valence electrons relax, and the atoms and the other core electrons are held. The hole has no spin, and there is no spin–orbit coupling. Such an energy holds a constant of the PAW file, so only its shift is given, from a reference in the same supercell. Our own code aligns each cell with the perfect one by its far atoms' core levels, and takes out the potential of a charged defect's images, as Kumagai and Oba's point charges (Phys. Rev. B 89, 195205) in the crystal's calculated static permittivity. Bader charges are from critic2, with the smooth valence density summed in the whole density's basins, so they can differ from all-electron ones. The warm-ups start from neutral atoms' density, which in a charged cell draws a harmless warning from VASP's mixer (BRMIX).", "definitions": "A positive shift is to a higher binding energy. It's that between two peaks of one sample, with one Fermi level, in the limit of few defects. A defect that moves the Fermi level also moves all the peaks together, which isn't counted. A charged defect's own potential is counted, with no screening by free carriers or by a nearby defect of the other sign. The initial-state part is from the Kohn–Sham core level in the ground state, and the screening part is the rest, which is negative where the electrons screen the hole better than at the reference. The final state is the one that an SCF with a closed shell reached, and there are no satellites, widths or intensities. Few atoms lie beside a dilute defect, so a shift doesn't show that its peak could be seen. A small v is a vacancy.", "lab_check": "This method missed its lab check, whose mark was a mean miss of 25%. On 36 shifts of a host's atom with one or two known bonds changed, r²SCAN's mean miss was 0.63 eV, or 56% of the measured shifts' mean size (59% in HSE06 and 52% in PBEsol). Of the 34 that were measured at 0.3 eV or more, it gave 33 the right sign and 1 almost no shift, but it gave the smaller shift of Si–H in silicon the wrong sign. All are lines of O, C, Si, Ge or As, so no metal's line was checked, and none was measured at a lone defect in a bulk crystal. They are of the same bond at a surface, at an interface or in a film, where its strain, screening and charge differ. Our shift was too large in 13 of the 14 where our defect was charged (mostly O–H), and too small in 15 of the 22 where it was neutral. On 6 shifts between two forms of a guest, mostly in heavily doped or implanted samples, r²SCAN's mean miss was 2.55 eV (89%), with every sign right. Most of that miss is from two shifts in SiO₂ between forms of opposite charge, which it made about 2.5 times too large.", "known_error": "In our tests in r²SCAN, a cell about twice as large moved 35 shifts at 16 charged defects by a mean 0.02 eV (1.5% of their mean size) and at most 0.08, and 12 shifts at 6 neutral ones by a mean 0.04 eV (6%) and at most 0.15, at a deep defect in silicon. A cutoff of 600 eV with harder PAW files for the light elements moved 20 shifts by a mean 0.01 eV (0.7%). Like atoms' core levels in the perfect cells differ by up to 0.04 eV, and mostly by under 0.01, so a shift of under 0.1 eV means little. Searching 61 defects again, with three times the random moves, found a lower state at 7 of their 183 stable charges (4%).", "notes": ["In our tests on a few gas molecules, the frozen core of this PAW file for Si made Si 2p shifts about 10% larger than all-electron ΔSCF's in PySCF with bonds to F or Cl, and about 20% with bonds to O."], "lines": [{"line": "Si 2p", "atom": "Si2", "which": "the defect's own Si", "neighbours_in_r²SCAN": "4 O at 1.63 to 1.68 Å", "Bader_charge_in_r²SCAN_e": 3.16, "against": "the line of Si_Zr(0) in the same crystal", "shift_eV": {"r²SCAN": -0.5, "HSE06": -0.53, "PBEsol": -0.47}, "agreement_between_methods": "The three methods agree on the sign. They span 0.06 eV, or 12% of their mean size.", "parts_in_r²SCAN_eV": {"initial_state": -0.53, "screening": 0.03}, "alignment_and_images_included_in_r²SCAN_eV": -0.23, "reference_sites_in_r²SCAN": [{"neighbours": "4 O at 1.64 to 1.71 Å", "Bader_charge_e": 3.15}]}, {"line": "O 1s", "atom": "O1", "which": "part of the defect itself, on no site of O's own or sharing one", "neighbours_in_r²SCAN": "3 Zr at 2.05 to 2.34 Å and 4 O at 2.44 to 2.65 Å", "Bader_charge_in_r²SCAN_e": -1.28, "against": "the mean line of O's sites in the perfect crystal", "shift_eV": {"r²SCAN": -1.17, "HSE06": -1.22, "PBEsol": -1.1}, "agreement_between_methods": "The three methods agree on the sign. They span 0.12 eV, or 10% of their mean size.", "parts_in_r²SCAN_eV": {"initial_state": -0.97, "screening": -0.2}, "alignment_and_images_included_in_r²SCAN_eV": -0.31, "reference_sites_in_r²SCAN": [{"share": 0.5, "neighbours": "4 Zr at 2.15 to 2.27 Å", "Bader_charge_e": -1.36, "shift_from_the_mean_eV": 0.22}, {"share": 0.5, "neighbours": "3 Zr at 2.05 to 2.16 Å", "Bader_charge_e": -1.3, "shift_from_the_mean_eV": -0.22}]}, {"line": "Zr 3d", "atom": "Zr9", "which": "the Zr whose bonds the defect changes most, or one of several such, which is on or near a site of its own, 1.9 Å from the nearest part of the defect", "neighbours_in_r²SCAN": "8 O at 2.05 to 2.36 Å", "Bader_charge_in_r²SCAN_e": 2.65, "against": "the line of Zr in the perfect crystal", "shift_eV": {"r²SCAN": -0.47, "HSE06": -0.5, "PBEsol": -0.46}, "agreement_between_methods": "The three methods agree on the sign. They span 0.04 eV, or 8% of their mean size.", "parts_in_r²SCAN_eV": {"initial_state": -0.38, "screening": -0.09}, "alignment_and_images_included_in_r²SCAN_eV": -0.31, "reference_sites_in_r²SCAN": [{"neighbours": "7 O at 2.05 to 2.27 Å", "Bader_charge_e": 2.66}]}], "structure_in_r²SCAN": {"shape": "One O lies between the sites, with 3 Zr at 2.05 to 2.34 Å and 4 O at 2.44 to 2.65 Å. One Si lies 0.64 Å from a 7-fold site of Zr, with 4 O at 1.63 to 1.68 Å. One O lies between the sites, with 4 Zr at 2.20 to 2.27 Å and 6 O at 2.44 to 2.70 Å. A 3-fold site of O is empty, 1.27 Å from the O, 5.05 Å from the Si and 1.21 Å from the O. The empty site of O is of kind 2 of 2, which has 3 Zr at 2.05 to 2.16 Å in the perfect crystal.", "largest_force_eV_per_Å": 0.03, "triplet_above_the_closed_shell_at_this_structure_and_k_point_eV": 4.13, "nearest_and_most_shifted_atoms": {"columns": "atom, x, y and z (Å from the defect's middle), Bader charge (e), and initial-state shift (eV; O 1s, Si 2p and Zr 3d) from its own site in the perfect crystal, or for one of the defect's own atoms from its reference", "rows": ["O1 0.459 0.957 -2.234 -1.28 -0.97", "Si2 -0.193 -1.150 3.649 +3.16 -0.53", "O3 -0.344 -0.290 -0.292 -1.32 -0.63", "O4 -1.414 -2.126 3.180 -1.48 +0.11", "O5 -0.820 0.199 4.363 -1.50 +0.15", "O6 -0.077 -0.482 2.123 -1.46 +0.16", "O7 0.852 -2.095 4.563 -1.53 +0.12", "Zr8 -1.358 1.409 -1.409 +2.64 -0.16", "Zr9 1.122 -0.994 -1.846 +2.65 -0.38", "Zr10 0.916 1.022 0.947 +2.64 -0.19", "Zr11 -1.806 -1.301 1.090 +2.67 +0.26", "Zr12 1.553 1.102 -4.302 +2.65 -0.27", "O13 0.632 -0.709 -4.005 -1.28 -0.50", "O14 2.336 0.031 -0.237 -1.35 -0.26", "O15 -2.831 0.049 -0.205 -1.34 -0.34", "O16 -0.831 2.141 0.533 -1.32 -0.27", "O17 1.671 0.252 5.255 -1.31 -0.71", "O18 1.631 -2.695 2.094 -1.30 -0.67", "O19 2.308 0.224 2.326 -1.30 -0.95", "O20 1.942 -2.508 -0.457 -1.36 -0.56", "Zr21 2.634 1.552 3.865 +2.65 -0.56"]}, "references": {"Si_Zr(0)": "One Si lies 0.75 Å from a 7-fold site of Zr, with 4 O at 1.64 to 1.71 Å."}, "primitive_cell_Å": ["5.1534 0.0000 -0.0098", "0.0000 5.2249 0.0000", "-0.8617 0.0000 5.2606"], "supercell_matrix": [[-1, -2, -1], [1, -2, 1], [-2, 1, 1]], "nearest_image_Å": 12.5}, "run_times": ["r²SCAN relaxation in VASP, with core levels and a triplet's single point, 2 runs (144 to 145 atoms): 1,178 to 1,925 s each on 16 vCPUs (AMD EPYC, Intel Xeon).", "r²SCAN relaxation of the perfect cell in VASP, with core levels and Bader charges (144 atoms): 405 s on 16 vCPUs (AMD EPYC).", "r²SCAN single point in VASP, and its Bader charges in critic2, 3 runs (144 to 145 atoms): 230 to 312 s each on 16 vCPUs (AMD EPYC).", "r²SCAN single points without a core hole and with each, in VASP, from a semilocal warm-up, 4 runs (144 to 145 atoms): 296 to 1,165 s each on 16 vCPUs (AMD EPYC).", "HSE06 single point without a core hole, in VASP, from a semilocal warm-up, 3 runs (144 to 145 atoms): 837 to 1,351 s each on 16 vCPUs (AMD EPYC, Intel Xeon).", "HSE06 single point with a core hole, in VASP, from a semilocal warm-up, 7 runs (144 to 145 atoms): 741 to 1,271 s each on 16 vCPUs (AMD EPYC, Intel Xeon).", "PBEsol single points without a core hole and with each, in VASP, from a semilocal warm-up, 4 runs (144 to 145 atoms): 230 to 569 s each on 16 vCPUs (AMD EPYC, Intel Xeon).", "PBEsol single point without a core hole, in VASP, from a semilocal warm-up (144 atoms): 140 s on 16 vCPUs (AMD EPYC)."]}